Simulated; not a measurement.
{"material": "amorphous SiO₂/largely crystalline HfO₂ with an oxide layer of 50% Dy and 50% Gd, at 3.6×10¹⁴ cations/cm²", "family": "thinner and thicker dipole layers between amorphous silica and largely crystalline hafnia", "design": {"dopant": "Dy", "codopant": "Gd", "share": 50, "cations": 4}, "added_cations_1e14_per_cm2": {"Dy": 1.81, "Gd": 1.81}, "method": "Learned potentials made this structure. NEP89 quenched the two films, and PET-MAD relaxed them, and then, with every mass set to 25 u, melted the middle of the stack at 5000 K, held it at 3200 K for 4.5 ps, cooled it to 1400 K in 9 ps and then to 100 K, and relaxed it. r²SCAN in VASP at 420 eV (PAW, Γ point, dipole correction) then relaxed it for up to 12 steps, towards 0.12 eV/Å. Atoms tagged 0 stayed where the potentials put them, and those tagged 2 moved as one body. A threshold shift is the vacuum step of a blank, which is the same stack with a layer of HfO₂, less this stack's. The learned potential is poor for open 4f shells, so it melted Y in place of Dy, and only the DFT relaxation tells the two apart. There Dy is trivalent, with its 4f electrons held in the core, so their levels are left out of the gap. The learned potential is poor for open 4f shells, so it melted Y in place of Gd, and only the DFT relaxation tells the two apart. There Gd is trivalent, with its 4f electrons held in the core, so their levels are left out of the gap. Our DFT code has no PAW file of Eu, Gd or Yb with 4f in the core, so VASP calculated these cells. The undoped ones are our DFT code's. The blank's layer has as many cations as this one. What HSE06 adds to the blank is taken from a blank with eight. No cell was tested for whether bonds still join the silica to the hafnia.", "check_against_measurements": "At this dose the method failed its check. With La, Al and Y, mean shifts from the blank were 0.165 V off, where predicting no shift gives 0.166, though the three came out in the measured order. From the stack with no layer, which wasn't the check's zero, they were 0.05 V off. The measured values were interpolated or scaled from other doses, and the other elements and quantities are unchecked at this one. Measured with Dy alone, in other stacks: about −0.25 V from a 1 nm cap, of which an unknown share reached the interface (Van Elshocht et al., Journal of Vacuum Science and Technology B 27, 209, 2009). Measured with Gd alone, in other stacks: about −0.35 V from a cap of unknown dose, though +0.11 V without the gate's silicon overlayer (Caraveo-Frescas et al., Applied Physics Letters, 2012).", "limits": "There is no silicon channel, gate metal or fixed charge, and the layer was put at the interface by hand. The potentials have no explicit long-range electrostatics. PET-MAD's energies favour large dipoles more than r²SCAN's do, so it probably exaggerates differences between layers. The slab's free faces can set its gap. The melt's height is fixed by an assumed volume for each oxide, which the added thickness mostly repeats.", "note": "This is one small glass. Its step scatters from glass to glass by 0.6 to 1.2 V, depending on the layer, so only the mean of many is a prediction. A state's shares are of its weight inside VASP's PAW spheres, and another division would give other shares.", "caution": "Some of these results are doubtful; see the notes after them.", "zero_of_the_shifts": "The blank only adds HfO₂ to HfO₂, which should shift nothing, yet its vacuum step lies 0.21 ± 0.05 V from that of the stack with no layer, for an unknown cause. So the zero of these shifts is unsure by about that much, and those from the blank were mostly more negative than the measured ones.", "threshold_shift_of_all_cells_V": {"mean": -0.305, "standard_error": 0.072, "cells": 127, "mean_from_the_stack_with_no_layer": -0.09}, "r2SCAN": {"vacuum_step_hafnia_less_silica_eV": -1.813, "slab_gap_eV": 4.176, "highest_filled_state_shares": {"O": 0.97, "Si": 0.01, "Hf": 0.0, "Gd": 0.0, "Dy": 0.01}, "lowest_empty_state_shares": {"O": 0.18, "Si": 0.0, "Hf": 0.65, "Gd": 0.15, "Dy": 0.02}, "threshold_shift_V": -0.662, "largest_force_left_eV_per_angstrom": 0.102, "dopants": {"Dy": {"effective_coordination_number": 4.64, "oxygen_bond_angstrom": 2.221, "share_of_its_oxygens_on_Si": 0.7, "share_of_its_oxygens_on_Hf": 0.6}, "Gd": {"effective_coordination_number": 4.13, "oxygen_bond_angstrom": 2.226, "share_of_its_oxygens_on_Si": 0.22, "share_of_its_oxygens_on_Hf": 0.89}}, "Si_O_Si_bridges": 43, "oxygens_on_one_Si": 10, "O_O_bonds": 0}, "structure_from_the_learned_potentials": {"cell_angstrom": [10.5, 10.5, 28.0], "elements": "O O O O O O Si Si Si O O O Si O Si Si Si Si O O O O O Si O O O Si O O Si O O O Si O O O Si O O Si O O O O O Si Si O Si O O O O O Si O O Si O Si O Si Si Si O O Si O O O O Hf Hf O Hf Hf O O Hf O O O Hf O O O O O O O Hf O Hf O O O O O Hf Hf O O O Hf Hf Hf O Hf O Hf O O O Hf O Hf O O O O O Hf O O O O O Hf O O Hf O Hf O O O Hf O O Hf Hf O Gd O O Gd O Dy Dy O O O", "tags": "1100110000001101000110000111010110110110110000010000101110000101010101111222211212222121212221212122212221121111211212122121111222121111111122121111111111", "positions_angstrom": [[8.872, 4.068, 11.589], [3.381, 5.341, 10.756], [2.245, 6.961, 5.957], [9.739, 0.756, 5.17], [9.53, 2.474, 9.576], [7.234, 10.052, 9.969], [4.377, 3.445, 6.738], [8.325, 4.834, 6.518], [2.793, 5.748, 6.885], [3.972, 4.904, 6.106], [1.731, 2.239, 8.808], [9.006, 8.667, 5.498], [5.732, 9.211, 13.08], [4.178, 9.546, 12.628], [6.05, 4.673, 8.746], [7.836, 0.177, 11.329], [5.438, 9.182, 6.574], [8.047, 7.608, 6.295], [8.058, 1.578, 6.941], [4.984, 3.192, 11.096], [3.581, 7.897, 10.5], [2.16, 9.079, 7.707], [0.265, 2.458, 6.747], [9.608, 6.411, 8.529], [4.755, 3.789, 8.298], [7.163, 3.88, 9.64], [2.825, 7.316, 12.963], [0.452, 10.241, 11.19], [3.973, 8.956, 5.899], [0.82, 3.979, 10.602], [6.451, 1.424, 6.819], [8.034, 2.574, 15.521], [5.746, 9.625, 14.696], [10.213, 9.863, 7.377], [10.176, 4.975, 11.212], [0.25, 5.653, 12.522], [1.187, 9.284, 5.3], [5.523, 6.037, 9.477], [6.627, 8.622, 15.669], [9.506, 5.06, 7.631], [9.629, 6.036, 10.098], [4.072, 4.297, 11.792], [5.422, 9.258, 8.217], [1.712, 4.614, 7.357], [3.032, 2.526, 6.624], [6.487, 8.022, 6.168], [5.645, 2.652, 6.106], [3.944, 6.483, 9.722], [9.346, 2.083, 6.081], [3.34, 6.514, 8.198], [2.411, 8.58, 6.172], [6.914, 4.845, 7.365], [1.703, 9.486, 11.926], [8.411, 7.38, 7.904], [0.425, 9.536, 9.769], [9.375, 10.215, 11.704], [0.622, 2.489, 9.997], [0.404, 7.352, 8.301], [8.251, 6.157, 5.581], [1.647, 2.975, 7.379], [6.047, 0.08, 6.015], [3.048, 8.516, 11.936], [5.942, 1.275, 8.351], [8.255, 3.057, 10.461], [10.173, 9.781, 5.756], [5.762, 10.448, 9.275], [8.738, 3.546, 5.597], [4.677, 0.269, 10.381], [0.667, 8.96, 8.321], [6.948, 9.611, 16.915], [0.896, 1.312, 11.098], [6.712, 10.393, 12.512], [0.304, 3.636, 16.975], [2.053, 4.404, 21.298], [9.05, 4.398, 21.304], [0.301, 0.262, 21.006], [0.307, 6.987, 22.399], [7.385, 2.987, 18.73], [2.578, 5.179, 15.084], [7.304, 5.513, 21.019], [0.145, 2.728, 18.742], [7.304, 0.264, 21.013], [5.556, 5.844, 22.83], [0.286, 2.984, 20.815], [3.803, 1.734, 22.399], [4.897, 5.0, 13.043], [2.051, 0.594, 22.816], [2.096, 4.055, 19.076], [5.55, 3.032, 22.783], [7.982, 8.316, 14.848], [2.062, 8.287, 22.762], [3.82, 8.236, 20.81], [0.298, 1.736, 22.398], [5.911, 7.052, 18.546], [3.811, 6.989, 22.398], [5.939, 7.181, 15.9], [9.057, 8.284, 22.776], [8.936, 1.786, 18.285], [2.057, 5.847, 22.822], [2.045, 3.034, 22.765], [5.557, 9.649, 21.294], [0.094, 8.098, 18.695], [9.053, 0.589, 22.824], [3.806, 0.264, 21.004], [5.561, 8.286, 22.774], [7.324, 8.548, 18.669], [5.445, 5.472, 17.356], [5.556, 4.398, 21.306], [2.022, 9.132, 19.06], [4.042, 8.165, 18.624], [3.6, 6.355, 17.647], [3.769, 2.785, 18.635], [5.548, 0.589, 22.822], [3.672, 3.772, 16.916], [0.376, 8.035, 14.283], [7.3, 1.735, 22.406], [5.654, 4.684, 15.472], [9.052, 9.648, 21.297], [8.803, 7.407, 17.701], [9.06, 5.842, 22.828], [3.811, 2.985, 20.817], [6.135, 7.74, 12.742], [3.808, 5.511, 21.014], [4.059, 3.861, 14.634], [0.992, 6.431, 18.392], [5.541, 9.469, 19.242], [2.085, 1.583, 18.307], [9.044, 3.032, 22.781], [7.299, 2.982, 20.821], [2.055, 9.653, 21.29], [9.165, 4.089, 19.273], [0.303, 5.51, 21.013], [1.874, 5.18, 17.16], [3.832, 9.286, 17.052], [8.93, 4.177, 16.119], [9.049, 9.437, 19.264], [4.792, 1.962, 14.471], [7.435, 4.525, 17.418], [1.365, 6.401, 13.931], [5.418, 4.215, 19.11], [0.301, 8.235, 20.813], [7.309, 6.989, 22.405], [9.631, 7.556, 15.719], [7.31, 8.233, 20.816], [2.022, 10.229, 17.158], [0.366, 5.925, 15.848], [3.086, 3.367, 12.762], [6.342, 1.256, 15.877], [5.706, 1.952, 17.895], [4.378, 1.452, 12.11], [6.611, 6.083, 14.008], [0.298, 8.947, 16.868], [7.682, 1.789, 11.267], [8.54, 5.674, 14.921]]}, "structure_after_r2SCAN": {"cell_angstrom": [10.5, 10.5, 28.0], "elements": "O O O O O O Si Si Si O O O Si O Si Si Si Si O O O O O Si O O O Si O O Si O O O Si O O O Si O O Si O O O O O Si Si O Si O O O O O Si O O Si O Si O Si Si Si O O Si O O O O Hf Hf O Hf Hf O O Hf O O O Hf O O O O O O O Hf O Hf O O O O O Hf Hf O O O Hf Hf Hf O Hf O Hf O O O Hf O Hf O O O O O Hf O O O O O Hf O O Hf O Hf O O O Hf O O Hf Hf O Gd O O Gd O Dy Dy O O O", "tags": "1100110000001101000110000111010110110110110000010000101110000101010101111222211212222121212221212122212221121111211212122121111222121111111122121111111111", "positions_angstrom": [[8.866, 4.04, 11.58], [3.366, 5.306, 10.739], [2.245, 6.961, 5.957], [9.739, 0.756, 5.17], [9.513, 2.425, 9.585], [7.223, 10.04, 9.972], [4.377, 3.445, 6.738], [8.325, 4.834, 6.518], [2.793, 5.748, 6.885], [3.972, 4.904, 6.106], [1.731, 2.239, 8.808], [9.006, 8.667, 5.498], [5.704, 9.155, 13.064], [4.153, 9.506, 12.618], [6.05, 4.673, 8.746], [7.82, 0.153, 11.339], [5.438, 9.182, 6.574], [8.047, 7.608, 6.295], [8.058, 1.578, 6.941], [4.941, 3.143, 11.087], [3.544, 7.863, 10.514], [2.16, 9.079, 7.707], [0.265, 2.458, 6.747], [9.608, 6.411, 8.529], [4.755, 3.789, 8.298], [7.148, 3.858, 9.642], [2.78, 7.287, 12.988], [0.439, 10.224, 11.197], [3.973, 8.956, 5.899], [0.803, 3.959, 10.575], [6.451, 1.424, 6.819], [8.052, 2.53, 15.453], [5.698, 9.546, 14.686], [10.213, 9.863, 7.377], [10.166, 4.951, 11.2], [0.257, 5.608, 12.513], [1.187, 9.284, 5.3], [5.517, 6.028, 9.49], [6.556, 8.521, 15.656], [9.506, 5.06, 7.631], [9.624, 6.028, 10.098], [4.029, 4.251, 11.783], [5.422, 9.258, 8.217], [1.712, 4.614, 7.357], [3.032, 2.526, 6.624], [6.487, 8.022, 6.168], [5.645, 2.652, 6.106], [3.932, 6.464, 9.724], [9.346, 2.083, 6.081], [3.34, 6.514, 8.198], [2.411, 8.58, 6.172], [6.914, 4.845, 7.365], [1.678, 9.462, 11.946], [8.411, 7.38, 7.904], [0.429, 9.532, 9.77], [9.364, 10.202, 11.707], [0.611, 2.462, 9.992], [0.404, 7.352, 8.301], [8.251, 6.157, 5.581], [1.647, 2.975, 7.379], [6.047, 0.08, 6.015], [3.015, 8.477, 11.95], [5.942, 1.275, 8.351], [8.235, 3.024, 10.462], [10.173, 9.781, 5.756], [5.76, 10.445, 9.273], [8.738, 3.546, 5.597], [4.67, 0.246, 10.378], [0.667, 8.96, 8.321], [6.901, 9.483, 16.914], [0.9, 1.292, 11.101], [6.708, 10.33, 12.522], [0.267, 3.55, 16.964], [1.995, 4.255, 21.256], [8.992, 4.249, 21.262], [0.243, 0.113, 20.964], [0.248, 6.838, 22.357], [7.328, 2.875, 18.7], [2.55, 5.118, 15.083], [7.246, 5.364, 20.977], [0.097, 2.614, 18.706], [7.246, 0.115, 20.971], [5.498, 5.695, 22.788], [0.228, 2.835, 20.773], [3.744, 1.585, 22.357], [4.852, 4.934, 13.041], [1.993, 0.445, 22.774], [2.051, 3.939, 19.048], [5.492, 2.883, 22.741], [7.917, 8.209, 14.842], [2.003, 8.138, 22.72], [3.762, 8.087, 20.768], [0.24, 1.587, 22.356], [5.857, 6.918, 18.514], [3.753, 6.84, 22.356], [5.865, 7.078, 15.878], [8.999, 8.136, 22.734], [8.887, 1.701, 18.218], [1.999, 5.698, 22.78], [1.987, 2.885, 22.723], [5.499, 9.5, 21.252], [0.044, 7.984, 18.663], [8.995, 0.44, 22.782], [3.748, 0.115, 20.962], [5.503, 8.137, 22.732], [7.267, 8.396, 18.639], [5.393, 5.352, 17.337], [5.498, 4.249, 21.264], [1.97, 9.025, 19.019], [3.98, 8.033, 18.597], [3.553, 6.229, 17.636], [3.704, 2.678, 18.601], [5.49, 0.44, 22.779], [3.611, 3.658, 16.882], [0.299, 7.934, 14.265], [7.242, 1.586, 22.364], [5.597, 4.594, 15.451], [8.994, 9.499, 21.254], [8.762, 7.27, 17.681], [9.001, 5.693, 22.786], [3.752, 2.836, 20.775], [6.074, 7.671, 12.747], [3.75, 5.362, 20.972], [4.003, 3.792, 14.624], [0.947, 6.323, 18.363], [5.487, 9.318, 19.212], [2.025, 1.48, 18.282], [8.986, 2.883, 22.739], [7.24, 2.833, 20.778], [1.997, 9.504, 21.248], [9.106, 3.967, 19.234], [0.245, 5.361, 20.971], [1.827, 5.082, 17.137], [3.782, 9.12, 17.014], [8.904, 4.11, 16.133], [8.986, 9.294, 19.236], [4.745, 1.897, 14.432], [7.359, 4.396, 17.392], [1.339, 6.339, 13.938], [5.356, 4.089, 19.089], [0.242, 8.086, 20.771], [7.251, 6.84, 22.363], [9.563, 7.442, 15.7], [7.252, 8.084, 20.773], [1.971, 10.124, 17.06], [0.322, 5.828, 15.82], [3.034, 3.323, 12.751], [6.347, 1.188, 15.803], [5.668, 1.865, 17.837], [4.321, 1.412, 12.099], [6.569, 5.999, 13.992], [0.242, 8.807, 16.844], [7.657, 1.766, 11.288], [8.484, 5.601, 14.954]]}, "notes_on_the_results": {"known_limit": "Where our DFT code holds a lanthanide's 4f shell in the core, it uses pslibrary's PAW files with an added f projector. That projector was set by agreement with VASP, so a repeat in VASP isn't wholly independent. "}, "run_times": ["melt and quench of 2 cells with the learned potential PET-MAD, 64 runs (154 atoms): 1,922 to 4,210 s each on 4 vCPUs (AMD EPYC, Intel Xeon).", "r²SCAN relaxation in VASP, 128 runs (154 atoms): 624 to 10,352 s each on 16 vCPUs (AMD EPYC, Intel Xeon).", "HSE06 single point in VASP, 4 runs (154 atoms): 999 to 1,909 s each on 16 vCPUs (AMD EPYC, Intel Xeon)."]}